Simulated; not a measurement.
{"material": "amorphous Al₀.₅Ga₀.₅O₁.₀₉N₀.₂₇ on Ge", "family": "amorphous insulators on silicon, germanium and other cubic channels", "design": {"channel": "Ge", "host": "Al", "guest": "Ga", "share": 0.5, "nitrogen": 0.2}, "what": "one cell of amorphous Al₀.₅Ga₀.₅O₁.₀₉N₀.₂₇", "formula": "Al27Ga27N14O60", "method": "Quenched from the melt with the learned potential PET-MAD, which also gave the vibrations, and relaxed with its cell in r²SCAN (our DFT code). The gap with vibrations is from one snapshot, so its difference from the gap at rest is noisy. A gap is at Γ. It passes over one filled level for every 20 anions, and up to as many empty ones that are spread over fewer than ten atoms. The optical permittivity is from r²SCAN in VASP.", "check_against_measurements": {"summary": "This method failed its check, against internal photoemission from one group on 12 channels and photoemission from seven groups on silicon. Between channels, a change in the insulator's conduction edge over the channel's valence edge was 0.68 eV off (root mean square), where 0.5 was allowed and predicting no change gives 0.70. A change of insulator was 0.69 eV off for electrons, against 0.64, and 0.87 for holes, against 0.92. Without silica, both were about twice as far off as predicting no change. Against internal photoemission, the conduction edges of insulators other than silica lay 0.5 eV too low on silicon, on average, and 0.5 eV too high on germanium. Barriers for holes were 0.7 eV too high on average, and Al₂O₃'s and HfO₂'s on silicon 0.9 to 2.3 eV too high. Nine of the alloy channels weren't compared, SiGe among them. The channel's gap, which the barrier for electrons subtracts, is unchecked, as are the density, the permittivity and the bonds.", "properties": {}}, "caveats": ["By our own rule, a cell is partly crystallised if its cations' strongest Bragg peak is over half a perfect crystal's. Glassy ones have 0.15 to 0.4 of it, and some lie between.", "The hybrid's gaps of these glasses can miss those of real films by about 2 eV either way. Silica's is 9.9 eV against a measured 8.9 (Afanas'ev and Stesmans, 2000)."], "quench_ps": 13.8, "partly_crystallised": false, "density_g_cm3": 3.826, "optical_permittivity_zz": 3.225, "gap_ev": {"r2scan": 2.606, "hse06": 3.567, "dielectric_dependent_pbe0": 4.838, "dielectric_dependent_pbe0_with_vibrations": 4.635}, "cations": {"Al": {"anions_around": 4.37, "median_bond_angstrom": 1.818}, "Ga": {"anions_around": 4.037, "median_bond_angstrom": 1.893}}, "largest_force_left_ev_angstrom": 0.063, "structure_from_learned_potential": {"lattice_angstrom": [[11.817, 0.0, 0.0], [0.0, 11.817, 0.0], [0.0, 0.0, 11.817]], "sites_fractional": [["Ga", 0.438, 0.2493, 0.5625], ["O", 0.2958, 0.2667, 0.3556], ["N", 0.5166, 0.2898, 0.7175], ["Ga", 0.0967, 0.9826, 0.9178], ["O", 0.8082, 0.8012, 0.2822], ["Ga", 0.5891, 0.4169, 0.2149], ["O", 0.1267, 0.49, 0.7042], ["Ga", 0.2175, 0.8014, 0.3852], ["N", 0.601, 0.6941, 0.3837], ["O", 0.6403, 0.7915, 0.1404], ["O", 0.8574, 0.4644, 0.9661], ["N", 0.6909, 0.9659, 0.3628], ["O", 0.5542, 0.7012, 0.7351], ["O", 0.0833, 0.8473, 0.4559], ["O", 0.1789, 0.6984, 0.1068], ["O", 0.5995, 0.1976, 0.976], ["O", 0.1709, 0.4629, 0.4473], ["Al", 0.8052, 0.0775, 0.3228], ["Ga", 0.2838, 0.1663, 0.8567], ["Ga", 0.6255, 0.3955, 0.6631], ["Ga", 0.6297, 0.2457, 0.8289], ["Al", 0.9335, 0.2856, 0.423], ["O", 0.9878, 0.8328, 0.1449], ["Ga", 0.4146, 0.3877, 0.8138], ["Al", 0.2815, 0.9017, 0.7761], ["Al", 0.0416, 0.5316, 0.3962], ["Ga", 0.4242, 0.7041, 0.401], ["Ga", 0.3933, 0.9064, 0.2415], ["Al", 0.9114, 0.7151, 0.2259], ["O", 0.1852, 0.2917, 0.1499], ["Ga", 0.5977, 0.5375, 0.4239], ["Al", 0.8573, 0.7498, 0.6802], ["Al", 0.1998, 0.3163, 0.466], ["Al", 0.9908, 0.5221, 0.671], ["N", 0.3538, 0.0242, 0.828], ["N", 0.3377, 0.1498, 0.0317], ["Ga", 0.7173, 0.8067, 0.4179], ["N", 0.5571, 0.2058, 0.4363], ["Al", 0.3191, 0.5179, 0.4697], ["O", 0.7632, 0.1738, 0.7851], ["O", 0.9333, 0.234, 0.5611], ["O", 0.8296, 0.0293, 0.1736], ["Ga", 0.316, 0.1101, 0.3793], ["O", 0.8267, 0.1885, 0.0017], ["Al", 0.6878, 0.2912, 0.4339], ["Ga", 0.222, 0.5975, 0.2231], ["N", 0.5806, 0.56, 0.134], ["Ga", 0.2213, 0.3731, 0.6837], ["Al", 0.9525, 0.9814, 0.1078], ["Al", 0.7367, 0.5464, 0.0534], ["O", 0.0724, 0.2742, 0.3721], ["N", 0.2085, 0.8963, 0.0021], ["O", 0.5273, 0.9483, 0.5566], ["Ga", 0.3486, 0.9953, 0.9846], ["Ga", 0.441, 0.5224, 0.0619], ["Al", 0.6677, 0.7316, 0.8326], ["O", 0.4472, 0.5128, 0.3758], ["Al", 0.7003, 0.1224, 0.0717], ["Al", 0.3812, 0.9522, 0.5501], ["O", 0.1519, 0.2518, 0.5959], ["O", 0.3209, 0.4884, 0.1614], ["O", 0.7297, 0.3201, 0.5757], ["O", 0.4357, 0.9109, 0.0816], ["O", 0.2355, 0.8737, 0.2453], ["Ga", 0.718, 0.9115, 0.2075], ["O", 0.3238, 0.769, 0.8302], ["O", 0.9895, 0.6738, 0.3459], ["O", 0.8345, 0.5882, 0.1756], ["O", 0.9954, 0.5855, 0.5334], ["Al", 0.5296, 0.1786, 0.2777], ["Al", 0.4487, 0.6863, 0.8502], ["Ga", 0.1045, 0.8923, 0.6329], ["O", 0.9727, 0.1648, 0.7663], ["O", 0.0865, 0.0367, 0.1353], ["O", 0.9974, 0.7828, 0.6388], ["O", 0.3589, 0.1054, 0.5344], ["Ga", 0.4611, 0.2495, 0.0398], ["O", 0.8791, 0.6105, 0.7362], ["O", 0.9341, 0.0351, 0.3719], ["Al", 0.5696, 0.8695, 0.0347], ["O", 0.0559, 0.0293, 0.5791], ["Ga", 0.3248, 0.3427, 0.2222], ["O", 0.4312, 0.5414, 0.7778], ["O", 0.9402, 0.0003, 0.953], ["Ga", 0.2661, 0.7451, 0.9816], ["O", 0.7691, 0.8143, 0.7731], ["O", 0.919, 0.4334, 0.3795], ["O", 0.1354, 0.1337, 0.928], ["Ga", 0.5637, 0.034, 0.4362], ["N", 0.334, 0.3761, 0.5568], ["Al", 0.824, 0.448, 0.2575], ["O", 0.6653, 0.9803, 0.0487], ["N", 0.2776, 0.3146, 0.8182], ["Al", 0.5712, 0.6899, 0.2242], ["O", 0.2681, 0.8917, 0.6277], ["O", 0.6611, 0.156, 0.2109], ["Al", 0.9734, 0.7313, 0.4904], ["O", 0.9006, 0.4096, 0.7294], ["O", 0.5965, 0.5236, 0.5838], ["N", 0.4776, 0.3007, 0.1926], ["O", 0.1289, 0.9139, 0.7853], ["O", 0.3881, 0.6351, 0.55], ["N", 0.2623, 0.651, 0.3674], ["O", 0.0928, 0.5054, 0.2473], ["O", 0.385, 0.642, 0.9825], ["O", 0.8067, 0.2214, 0.3726], ["Al", 0.042, 0.1641, 0.6358], ["Al", 0.0586, 0.0025, 0.4296], ["O", 0.5564, 0.7823, 0.9201], ["Ga", 0.1825, 0.1515, 0.08], ["Al", 0.8118, 0.5013, 0.8263], ["O", 0.8241, 0.7607, 0.5254], ["Al", 0.4871, 0.6007, 0.651], ["O", 0.72, 0.611, 0.9122], ["N", 0.6837, 0.4254, 0.3462], ["O", 0.3604, 0.8592, 0.4291], ["Ga", 0.8507, 0.3346, 0.0456], ["O", 0.6931, 0.4028, 0.8052], ["O", 0.1832, 0.0453, 0.3765], ["Ga", 0.8439, 0.2734, 0.6837], ["N", 0.4436, 0.0474, 0.3022], ["Ga", 0.0705, 0.3522, 0.2335], ["Al", 0.1412, 0.8525, 0.1358], ["O", 0.4384, 0.7549, 0.242], ["O", 0.9246, 0.3444, 0.181], ["Al", 0.882, 0.1209, 0.8737], ["O", 0.7288, 0.4012, 0.1254], ["O", 0.4607, 0.3936, 0.969]]}, "structure_after_r2scan": {"lattice_angstrom": [[11.878, -0.217, 0.165], [-0.217, 11.464, 0.176], [0.165, 0.176, 12.016]], "sites_fractional": [["Ga", 0.4309, 0.2511, 0.567], ["O", 0.2983, 0.2667, 0.3666], ["N", 0.5082, 0.2929, 0.717], ["Ga", 0.0912, 0.9864, 0.9175], ["O", 0.8066, 0.7861, 0.2902], ["Ga", 0.5954, 0.4205, 0.2146], ["O", 0.124, 0.4981, 0.7043], ["Ga", 0.2151, 0.8155, 0.3774], ["N", 0.5924, 0.699, 0.3784], ["O", 0.6447, 0.8169, 0.1366], ["O", 0.8558, 0.4644, 0.9642], ["N", 0.6988, 0.962, 0.377], ["O", 0.5626, 0.7109, 0.7327], ["O", 0.0694, 0.8469, 0.436], ["O", 0.1834, 0.6992, 0.1109], ["O", 0.5892, 0.2093, 0.9714], ["O", 0.1695, 0.4623, 0.4537], ["Al", 0.8111, 0.0755, 0.3293], ["Ga", 0.2777, 0.1766, 0.8615], ["Ga", 0.6215, 0.4022, 0.6599], ["Ga", 0.6191, 0.2432, 0.8223], ["Al", 0.9346, 0.2513, 0.4222], ["O", 0.9905, 0.8239, 0.1488], ["Ga", 0.4114, 0.3963, 0.816], ["Al", 0.276, 0.9072, 0.78], ["Al", 0.039, 0.5186, 0.3985], ["Ga", 0.4206, 0.7186, 0.398], ["Ga", 0.4021, 0.9161, 0.2204], ["Al", 0.9136, 0.7069, 0.2292], ["O", 0.1942, 0.2857, 0.1635], ["Ga", 0.5849, 0.5362, 0.4194], ["Al", 0.8608, 0.7478, 0.676], ["Al", 0.1969, 0.3121, 0.4751], ["Al", 0.9879, 0.5165, 0.6709], ["N", 0.3487, 0.0376, 0.8218], ["N", 0.3353, 0.1535, 0.0276], ["Ga", 0.7169, 0.7957, 0.4268], ["N", 0.5567, 0.2042, 0.4326], ["Al", 0.316, 0.5207, 0.4711], ["O", 0.7513, 0.168, 0.7859], ["O", 0.9209, 0.2189, 0.567], ["O", 0.8392, 0.0175, 0.1911], ["Ga", 0.322, 0.1066, 0.3815], ["O", 0.8235, 0.1888, 0.9973], ["Al", 0.686, 0.2955, 0.436], ["Ga", 0.2274, 0.6004, 0.2278], ["N", 0.5893, 0.5671, 0.1318], ["Ga", 0.2151, 0.3777, 0.688], ["Al", 0.9523, 0.9722, 0.1108], ["Al", 0.7447, 0.5451, 0.0523], ["O", 0.0785, 0.267, 0.3817], ["N", 0.2103, 0.8985, 0.9957], ["O", 0.5217, 0.9432, 0.5598], ["Ga", 0.3518, 0.9998, 0.9756], ["Ga", 0.4476, 0.5309, 0.0635], ["Al", 0.6746, 0.7351, 0.8304], ["O", 0.4387, 0.5003, 0.3751], ["Al", 0.688, 0.1305, 0.0516], ["Al", 0.3771, 0.9493, 0.5541], ["O", 0.1393, 0.2513, 0.6079], ["O", 0.3285, 0.4943, 0.1667], ["O", 0.7239, 0.3236, 0.5752], ["O", 0.456, 0.9326, 0.0673], ["O", 0.2462, 0.8809, 0.2334], ["Ga", 0.7244, 0.9065, 0.229], ["O", 0.329, 0.7758, 0.8312], ["O", 0.9852, 0.6604, 0.3464], ["O", 0.8415, 0.5822, 0.1723], ["O", 0.9881, 0.5721, 0.5317], ["Al", 0.5358, 0.1768, 0.2735], ["Al", 0.4529, 0.6951, 0.8482], ["Ga", 0.1043, 0.8898, 0.6414], ["O", 0.9622, 0.1299, 0.7741], ["O", 0.0885, 0.0263, 0.1389], ["O", 0.0024, 0.7728, 0.6304], ["O", 0.3551, 0.104, 0.5364], ["Ga", 0.4563, 0.2585, 0.042], ["O", 0.8772, 0.6056, 0.7335], ["O", 0.9443, 0.0785, 0.3845], ["Al", 0.5889, 0.8888, 0.017], ["O", 0.0537, 0.0234, 0.578], ["Ga", 0.3336, 0.3486, 0.2366], ["O", 0.4287, 0.5524, 0.774], ["O", 0.9372, 0.9893, 0.9637], ["Ga", 0.2664, 0.7438, 0.9813], ["O", 0.7803, 0.82, 0.7676], ["O", 0.9207, 0.4129, 0.3763], ["O", 0.1313, 0.1406, 0.9364], ["Ga", 0.5666, 0.0319, 0.4399], ["N", 0.3272, 0.376, 0.5618], ["Al", 0.8288, 0.4379, 0.2586], ["O", 0.6911, 0.9977, 0.9869], ["N", 0.2695, 0.3297, 0.8242], ["Al", 0.5744, 0.6995, 0.2184], ["O", 0.263, 0.8882, 0.6348], ["O", 0.6531, 0.1354, 0.1924], ["Al", 0.9731, 0.7223, 0.4848], ["O", 0.8998, 0.398, 0.7356], ["O", 0.5922, 0.5318, 0.578], ["N", 0.4807, 0.3023, 0.1924], ["O", 0.1231, 0.9123, 0.7903], ["O", 0.3923, 0.6394, 0.5454], ["N", 0.2643, 0.659, 0.3673], ["O", 0.1002, 0.5002, 0.2542], ["O", 0.3889, 0.6477, 0.9819], ["O", 0.7952, 0.2203, 0.3698], ["Al", 0.0282, 0.1539, 0.6453], ["Al", 0.0587, 0.0054, 0.4314], ["O", 0.5657, 0.7855, 0.9185], ["Ga", 0.1845, 0.1513, 0.0833], ["Al", 0.8095, 0.4972, 0.8273], ["O", 0.8253, 0.7542, 0.5271], ["Al", 0.489, 0.6138, 0.6473], ["O", 0.7234, 0.6118, 0.9118], ["N", 0.6828, 0.4315, 0.3456], ["O", 0.3537, 0.8639, 0.4348], ["Ga", 0.8597, 0.3322, 0.0482], ["O", 0.6869, 0.4059, 0.7987], ["O", 0.19, 0.032, 0.3793], ["Ga", 0.8301, 0.2693, 0.6805], ["N", 0.4471, 0.045, 0.3039], ["Ga", 0.0751, 0.3437, 0.2401], ["Al", 0.1447, 0.8583, 0.1338], ["O", 0.4433, 0.7628, 0.2349], ["O", 0.9329, 0.3363, 0.1791], ["Al", 0.8596, 0.0984, 0.8784], ["O", 0.7343, 0.3939, 0.1301], ["O", 0.459, 0.4049, 0.9678]]}, "run_times": ["r²SCAN and HSE06 on the channel's crystal in our DFT code (8 atoms): 44 s on 16 vCPUs (Intel Xeon).", "melt, quench and vibrations of the glass with PET-MAD, 6 runs (128 atoms): 2,276 to 3,330 s each on 4 vCPUs (AMD EPYC).", "r²SCAN relaxation of the glass in our DFT code, 6 runs (128 atoms): 139 to 602 s each on 16 vCPUs (AMD EPYC, Intel Xeon).", "levels of the glass in our DFT code, once with HSE06 and twice with dielectric-dependent PBE0, 6 runs (128 atoms): 248 to 465 s each on 16 vCPUs (AMD EPYC, Intel Xeon).", "melt and quench of the insulator on the channel with PET-MAD, 10 runs (263 atoms): 758 to 1,492 s each on 16 vCPUs (AMD EPYC, Intel Xeon).", "r²SCAN relaxation of the stack in our DFT code, 10 runs (263 atoms): 304 to 744 s each on 16 vCPUs (AMD EPYC, Intel Xeon)."]}